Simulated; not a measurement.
{"formula": "Ag13Zn3", "space_group": "Amm2", "property": "Bader charges", "method": {"name": "r²SCAN, with Bader's analysis of the density", "program": "our DFT code", "known_error": "In our tests on over 100 crystals, our DFT code's and VASP's mean charges of an element differed by 0.01 e in the median, and by about 0.3 e at most, in perchlorates, where our DFT code's match a calculation with all the electrons."}, "notes": ["Sites are numbered by element in the order of the structure's list, and are given only where an element's atoms differ by 0.05 e or more.", "A Bader charge is not an oxidation state: in a salt it's usually smaller, and in an alloy it also counts how the atoms share the space.", "Our own script averages the atoms' charges, and gives any maximum of the density on a bond between two like atoms of a non-metal or metalloid to those atoms.", "Electrons between the atoms, as in an electride, count as an atom's unless the density has a maximum there."], "values": {"mean_charges_e": {"Ag": -0.07, "Zn": 0.3}, "charges_of_unlike_sites_e": {"Ag1": -0.07, "Ag2": -0.05, "Ag3": -0.05, "Ag4": -0.04, "Ag5": -0.06, "Ag6": -0.12, "Ag7": -0.08}, "mean_basin_volumes_Å3": {"Ag": 17.3, "Zn": 13.9}}, "structure": {"cell": {"a": 8.071, "b": 8.053, "c": 8.215}, "sites": [["Ag", "2a", 0, 0, 0.0002], ["Ag", "2a", 0, 0, 0.4962], ["Ag", "2b", 0.5, 0, 0.0001], ["Ag", "4c", 0.2548, 0, 0.7488], ["Ag", "4d", 0, 0.246, 0.2484], ["Ag", "4e", 0.5, 0.2367, 0.2522], ["Ag", "8f", 0.2536, 0.2449, 0.4986], ["Zn", "2b", 0.5, 0, 0.5056], ["Zn", "4c", 0.2474, 0, 0.2462]], "relaxed_in": "r²SCAN", "starting_structure": "a calculated one from the Alexandria database"}, "ground_state": {"method": "r²SCAN", "program": "our DFT code", "energy_above_hull_meV_per_atom": 14, "magnetic_order": "none"}, "run_times": {"this_property": ["Our DFT code, r²SCAN single point with Bader charges (16 atoms, 360 k-points): 50 s on 16 vCPUs (Intel Xeon)."]}}